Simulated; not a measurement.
{"compound": "Zn(C8H14NO)2", "formula": "C16H28N2O2Zn", "g_per_mol": 345.8, "ligands_with_charges_guessed_from_their_bond_lengths": {"C8H14NO": "CCCN=C(C)C=C(C)[O-], bound by 1 N and 1 O"}, "crystal": "The start is a measured structure (at 110 K, O' Donoghue et al., 2016, doi:10.1039/c6dt03571j; COD 7041044). As it's used here, it's in C2 and is made of molecules, with 2 C16H28N2O2Zn in a primitive cell.", "method": "Plane-wave PAW DFT in VASP 6.6.1, at 520 eV, without spin–orbit coupling. rev-vdW-DF2 relaxed the crystal, with its cell and in its starting symmetry unless a mode at Γ proved clearly unstable, and the free molecule. r²SCAN-D4, r²SCAN+rVV10 and, in all but the dearest crystals, PBE0-D4 are single points on those structures. The compound is taken to stay this crystal and to evaporate whole: melting, other crystal forms, the loss of a ligand and decomposition weren't calculated, so a value doesn't show that it can be sublimed. Each molecule is in a cube that keeps it over 9 Å from its images, with a dipole correction. The crystal's k-mesh is 3×2×1 for its energies, in a primitive cell of 5.7×11.1×14.3 Å. PBE0's exact exchange is cut off at 7 Å in both phases. No larger or smaller molecule was tried in the vapour. Every method shares rev-vdW-DF2's harmonic vibrations. The crystal has no thermal expansion or disorder, which overstates the entropy of sublimation and the pressure. The gas is ideal, with one conformer and any mirror image. Above its melting point the real pressure is the liquid's, which is lower. The vibrations come from finite differences, of 0.007 Å in the gas and 0.007 Å in the crystal, in a cell of 294 atoms at one k-point, with Phonopy and no dipole–dipole correction. Imaginary modes count as real, and none as under 8 cm⁻¹. By our own approximation, each group that can turn has a weak further spring, so that its entropy tends to a free rotor's and doesn't grow without limit.", "known_errors": ["In a check against measurements, rev-vdW-DF2 met our marks for enthalpies and temperatures, but missed our mark for changes between like compounds. They're mostly halides, carbonyls, cyclopentadienyls and β-diketonates, with no amide or alkoxide. Some vibrations, single points and gases' shapes were redone after its first scores.", "On 69 measured crystals the enthalpy's mean error was 13% in rev-vdW-DF2, 13% in r²SCAN-D4, 19% in r²SCAN+rVV10 and 11% in PBE0-D4, with biases of +8%, +3%, +17% and +3%. Part of that is the measurements', as two of one compound differ by 13% on average, in the 39 that have several. In rev-vdW-DF2 the change between 92 like pairs was off by 14 kJ/mol (81% of its mean size), with the right sign in 40 of the 53 changes of 10 kJ/mol or more.", "On 29, the kelvins at which a measured pressure is reached were off by 8%, 12%, 8% and 12%, in that order of methods, and the pressures by a mean 1.0, 1.6, 1.0 and 1.7 powers of ten. For the 16 metal-organics, hypothetical packings included, log10 of the calculated pressure over the measured one averaged +1.2, +1.9, +0.1 and +2.4, and 9 M(acac)3's entropies of sublimation were 12 to 20% too high, which r²SCAN+rVV10's high enthalpies offset.", "Hypothetical packings were off by 24% in 25 enthalpies and 15% in 6 temperatures, in rev-vdW-DF2. The worst temperature, ZrBr4's, was off by -44%.", "A second DFT program, our DFT code, repeated 44 early crystals' static energies on the same structures. It differed by a mean 1.5% in r²SCAN+rVV10, but was always lower in rev-vdW-DF2: by 4 to 7% for compounds with carbon, and by up to 18% for halides.", "In small crystals, 680 eV (six tested) or finer grids (five) moved the static energies by 0.6% at most. Another 3 Å on the least vacuum and the mesh's least repeat (eleven) moved them by up to 0.3%, or 2% in SbI3. A larger cell for the vibrations moved six crystals' entropies by up to 1.6%, and their lowest optical modes by up to 7%, but in 39 whose first cell had forces of over 0.04 eV/Å it moved the entropy by up to 6%, and in 17 of those a low mode by 10 to 58%. ", "For a random 30 early molecules of over 35 atoms, a longer search of the gas's shapes, from another seed, gained at most 0.6 kJ/mol (0.3% of the static energy). "], "spin": {"net_unpaired_electrons": "0", "about": "No other spin of the crystal's own molecule was calculated."}, "sublimation": [{"change": "Zn(C8H14NO)2, crystal → Zn(C8H14NO)2, gas", "static_energy_kJ_per_mol": {"rev-vdW-DF2": 146.5, "r²SCAN-D4": 134.6, "r²SCAN+rVV10": 150.8, "PBE0-D4": 128.5, "range": "22.3 kJ/mol, 16% of their mean size"}, "enthalpy_at_298_K_kJ_per_mol": {"rev-vdW-DF2": 141.2, "r²SCAN-D4": 129.3, "r²SCAN+rVV10": 145.5, "PBE0-D4": 123.2, "range": "22.3 kJ/mol, 17% of their mean size"}, "entropy_at_298_K_and_1_bar_J_per_mol_K": 265, "zero_point_change_kJ_per_mol": -5.1}], "vapour_pressure_over_the_crystal": {"°C": [25, 125, 175, 225], "log10_Pa": {"r²SCAN-D4": [-3.8, 1.9, 3.7, 5.2], "r²SCAN+rVV10": [-6.6, 1.8, 3.5], "PBE0-D4": [-2.7, 2.7, 4.4, 5.8]}, "K_at_which_it_is_133_Pa_(1_Torr)": {"rev-vdW-DF2": 442, "r²SCAN-D4": 405, "r²SCAN+rVV10": 456, "PBE0-D4": 385, "range": "71 K, 17% of their mean size"}}, "parts_of_the_first_static_energy_kJ_per_mol": {"parting_the_rigid_molecules_in_rev-vdW-DF2": 154.0, "their_relaxing_in_the_gas_in_rev-vdW-DF2": -7.6, "the_D4_term_of_r²SCAN-D4": 78.7, "the_D4_term_of_PBE0-D4": 127.2}, "in_rev-vdW-DF2": {"mean_bonds_Å": {"measured": {"Zn–O": 1.953, "Zn–N": 1.973}, "relaxed_crystal": {"Zn–O": 1.975, "Zn–N": 1.972}, "gas": {"Zn–O": 1.958, "Zn–N": 1.982}}, "crystal": {"density_g_per_cm3": 1.346, "short_contacts_between_molecules_Å": {"O···H": 2.31, "H···H": 2.17, "C···H": 2.74, "Zn···C": 4.09}, "lowest_optical_modes_at_Γ_cm-1": "26 31 37 43 49 52 56 56 63 67 68 71", "space_group": "C2", "hall_symbol": "C 2y", "cell_Å_and_degrees": [21.434, 5.681, 17.496, 90.0, 126.759, 90.0], "fractional_sites": "Zn 0.5000 0.5925 0.5000; Zn 0.5000 0.4252 0.0000; O 0.5046 0.3890 0.5945; O 0.9085 0.7186 0.9484; N 0.4080 0.7781 0.4625; N 0.4908 0.6032 0.0898; C 0.3868 0.5480 0.5615; C 0.4501 0.3934 0.6057; C 0.3676 0.7326 0.4953; C 0.4585 0.2117 0.6742; C 0.2975 0.8811 0.4646; C 0.3134 0.0677 0.2187; C 0.3850 0.9667 0.3934; C 0.3328 0.8747 0.2906; C 0.3836 0.3640 0.0568; C 0.8712 0.7144 0.9856; C 0.4386 0.5515 0.1043; C 0.8085 0.5291 0.9450; C 0.4332 0.6940 0.1732; C 0.1854 0.3978 0.2799; C 0.5470 0.7938 0.1423; C 0.1282 0.1979 0.2214; H 0.3477 0.5285 0.5814; H 0.4576 0.0339 0.6480; H 0.4124 0.2244 0.6837; H 0.5153 0.2320 0.7444; H 0.3147 0.0662 0.4866; H 0.2701 0.8155 0.4970; H 0.2538 0.8805 0.3864; H 0.2760 0.0017 0.1447; H 0.3669 0.1417 0.2327; H 0.2822 0.2136 0.2238; H 0.4382 0.0430 0.4072; H 0.3556 0.1124 0.4023; H 0.3631 0.7263 0.2847; H 0.2787 0.8013 0.2755; H 0.3454 0.3372 0.0778; H 0.7640 0.5613 0.8682; H 0.7800 0.5263 0.9805; H 0.8337 0.3542 0.9518; H 0.4895 0.7011 0.2448; H 0.3898 0.6174 0.1802; H 0.4159 0.8770 0.1481; H 0.2458 0.3344 0.3298; H 0.1702 0.4881 0.3225; H 0.1836 0.5296 0.2324; H 0.5279 0.9178 0.1732; H 0.0512 0.3964 0.0920; H 0.1490 0.0887 0.1884; H 0.6235 0.5791 0.2678"}, "gas": {"Zn(C8H14NO)2": {"search": "The learned potential OrbMol-v2 relaxed 40 shaken starts, with any groups turned, and no other isomer tried. DFT relaxed the shape that it has in the crystal's start, and the potential's lowest. The second ended lower, by 1.8 kJ/mol.", "ligand_atoms_at_bonding_distance": "Zn has 2 N and 2 O", "dipole_D": 2.87, "symmetry_within_0.3_Å": {"symmetry_number": 1, "is_chiral": true}, "lowest_modes_cm-1": "18 23 29 40 51 54 63 102 103 108 110 126", "structure_Å": "Zn 0.433 -0.430 0.024; O 0.730 -1.824 1.363; O 0.948 -0.684 -1.850; N -1.544 -0.360 0.126; N 1.528 1.177 0.404; C -1.595 -1.905 1.985; C 2.146 1.399 -1.927; C -0.247 -2.267 2.089; C 1.609 0.234 -2.481; C -2.216 -1.040 1.038; C 2.162 1.818 -0.564; C 0.163 -3.278 3.133; C 1.795 -0.036 -3.955; C -3.724 -0.917 1.131; C 2.978 3.061 -0.268; C -3.105 0.483 -3.273; C -0.618 2.754 1.871; C -2.230 0.430 -0.893; C 1.641 1.573 1.807; C -2.493 -0.379 -2.170; C 0.269 1.672 2.483; H -2.268 -2.388 2.693; H 2.677 2.049 -2.623; H 0.631 -4.141 2.635; H -0.682 -3.626 3.742; H 0.927 -2.835 3.790; H 2.314 -0.999 -4.084; H 2.363 0.753 -4.463; H 0.808 -0.139 -4.434; H -4.120 -1.579 1.910; H -4.210 -1.175 0.178; H -4.018 0.116 1.377; H 2.370 3.834 0.226; H 3.383 3.483 -1.195; H 3.823 2.832 0.400; H -3.288 -0.105 -4.185; H -2.433 1.315 -3.541; H -4.066 0.920 -2.958; H -1.607 2.781 2.352; H -0.772 2.575 0.795; H -0.163 3.752 1.983; H -1.578 1.284 -1.151; H -3.176 0.860 -0.517; H 2.168 2.534 1.923; H 2.242 0.806 2.331; H -1.537 -0.814 -2.504; H -3.160 -1.227 -1.932; H -0.238 0.693 2.431; H 0.435 1.877 3.555"}}}, "run_times": ["r²SCAN single point on a molecule, to choose its spin, in VASP (49 atoms): 53 s on 16 vCPUs (AMD EPYC).", "rev-vdW-DF2 relaxation of a crystal and its cell in VASP (98 atoms): 858 s on 16 vCPUs (Intel Xeon).", "rev-vdW-DF2 force constants of a crystal by finite differences in VASP, 15 runs (294 atoms): 2,288 to 4,300 s each on 32 vCPUs (AMD EPYC, Intel Xeon).", "phonons and free energies from the force constants, in Phonopy (98 atoms): 3 s on 4 vCPUs (AMD EPYC).", "single points on a crystal, up to r²SCAN+rVV10, in VASP (98 atoms): 310 s on 16 vCPUs (AMD EPYC).", "single points on a crystal, up to PBE0, in VASP (98 atoms): 3,226 s on 16 vCPUs (AMD EPYC).", "rev-vdW-DF2 single point on a molecule in its crystal's shape, in VASP, 2 runs (49 atoms): 193 to 244 s each on 16 vCPUs (AMD EPYC).", "a search of a molecule's shapes, with the learned potential OrbMol-v2 (49 atoms): 229 s on 8 vCPUs (AMD EPYC).", "rev-vdW-DF2 relaxation of a molecule in VASP, 2 runs (49 atoms): 1,104 to 1,123 s each on 16 vCPUs (AMD EPYC).", "rev-vdW-DF2 force constants of a molecule by finite differences in VASP, 8 runs (49 atoms): 1,701 to 2,964 s each on 16 vCPUs (AMD EPYC, Intel Xeon).", "single points on a molecule, up to r²SCAN+rVV10, in VASP (49 atoms): 939 s on 16 vCPUs (AMD EPYC).", "single points on a molecule, up to PBE0, in VASP (49 atoms): 486 s on 16 vCPUs (AMD EPYC)."]}